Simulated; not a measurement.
{"formula": "Ba2SrZn6", "space_group": "P6/mmm", "property": "orbital make-up of the electronic states", "method": {"name": "r²SCAN, with Löwdin's projections of the states", "program": "our DFT code", "known_error": "In our tests on 61 crystals, our DFT code and VASP agreed within 0.05 eV on a centre and 1 point on a share nine times in ten, but another choice of orbitals often changes a share by 10 to 60% of itself, and typically moves a centre by 0.1 eV, or by 0.3 for an early metal's d and 0.7 for a metal's p."}, "notes": ["Our DFT code projects the states on free atoms' orbitals, made orthogonal by Löwdin's method, and our own script averages over energy, so counts and shares are approximate.", "A shell's centre is the mean energy of the middle 80% of its filled states, over all its element's atoms, and its marks are the means around their 10% and 90% points. Its count includes its share of the bonds, so a formally empty shell has one too.", "In our tests against measurement (in arXiv:1505.05245 and arXiv:2007.11150), r²SCAN put the d states of Zn and Cd 1.6 to 3.2 eV too high.", "Energies are from the Fermi level, and states are counted down to −17 eV. A shell may have gaps between its marks, so its centre is a mean and needn't be a level. Weight in a distant band can pull a mark far out, and the centre too.", "Densities of states are of both spins, and are converged to about 5%, except beside narrow peaks and in dips. Those at the Fermi level are averaged over about 0.1 eV, so beside a steep edge they take in its tail.", "The empty d shells of Ba and Sr are projected on for the shares, and not for the counts.", "The d shells of Ba and Sr are wide enough to take in part of the neighbours' states, so their weight at the Fermi level can be too high.", "These states are calculated without spin–orbit coupling, which would split Ba 5p."], "caution": "Some of these results are doubtful; see the notes after them.", "structure": {"cell": {"a": 7.928, "c": 4.504}, "sites": [["Ba", "2c", "1/3", "2/3", 0], ["Sr", "1a", 0, 0, 0], ["Zn", "6k", 0.3282, 0, 0.5]], "relaxed_in": "r²SCAN", "starting_structure": "a calculated one from the Alexandria database"}, "values": {"filled_shells": {"Ba 5p": {"electrons_per_atom": 6.0, "centre_eV": -13.87, "lower_mark_eV": -14.0, "upper_mark_eV": -13.7}, "Zn 3d": {"electrons_per_atom": 10.0, "centre_eV": -7.37, "lower_mark_eV": -7.7, "upper_mark_eV": -7.1}}, "states_at_the_fermi_level_per_eV_per_atom": 0.69, "mean_states_per_eV_per_atom_in_ranges_from_the_fermi_level": {"−1.5 to 0 eV": 0.49, "−0.3 to 0 eV": 0.7, "0 to 0.3 eV": 0.76, "0 to 1.5 eV": 0.73}, "shares_at_the_fermi_level_percent": {"Ba 5d": 36, "Sr 4d": 12, "Zn 3d": 1, "the rest": 52}, "states_at_the_fermi_level_per_eV_per_atom_of_its_element": {"Ba 5d": 1.12, "Sr 4d": 0.75, "Zn 3d": 0.005}}, "ground_state": {"method": "r²SCAN", "program": "our DFT code", "energy_above_hull_meV_per_atom": 23, "magnetic_order": "none"}, "notes_on_the_results": {"notes": ["Within 1.5 eV of the Fermi level the density of states, per eV and atom and averaged over about 0.1 eV, is highest (1.08) at +0.65 eV. It stays above half of that from −0.78 to +1.08 eV. Within 1.5 eV of the Fermi level it is lowest (0.20) at the lower end of that range.", "The rest of the states lies in shells that aren't named, such as most elements' outer s, or in no orbital, as between the atoms. At the Fermi level it is so large that the named shells are a poor description. Most metals' empty p shells aren't projected on, so their neighbours' counts and shares take in part of that weight."]}, "run_times": {"this_property": ["Our DFT code, r²SCAN single point with density of states, 2 runs (9 atoms, 200 k-points, 1,500-point k-mesh for the density of states): 16 to 17 s each on 16 vCPUs (AMD EPYC).", "Of these, the runs added for the analysis of the shells (methods run: r²SCAN) used 4.5 vCPU-minutes.", "Of these, the runs added for the analysis of the Fermi level (methods run: r²SCAN) used 4.3 vCPU-minutes.", "A calculation may also rest on runs that weren't added for it."]}}